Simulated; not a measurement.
{"formula": "La4Mg3", "space_group": "I4/mmm", "property": "plasma frequency and Fermi velocity", "method": {"name": "r²SCAN", "program": "The DFT code and BoltzTraP2 26.3.1", "known_error": "In our tests on 28 metals, its plasma frequencies missed the measured ones by 13% in the median and were mostly too high, most of all in the magnets Fe and FeSn, at 1.7 and 2.6 times the measured."}, "notes": ["BoltzTraP2 interpolated the bands from 641 irreducible k-points. The sums over the Fermi surface are at 300 K, without spin–orbit coupling. The plasma frequency is Drude's, unscreened. All electrons are taken to have one mean free path λ, which isn't calculated. Correlations that make electrons heavier are left out."], "structure": {"cell": {"a": 3.601, "c": 34.423}, "sites": [["La", "4e", 0, 0, 0.1528], ["La", "4e", 0, 0, 0.4301], ["Mg", "2a", 0, 0, 0], ["Mg", "4e", 0, 0, 0.2758]], "relaxed_in": "r²SCAN", "starting_structure": "a calculated one from the Alexandria database"}, "values": {"plasma_frequency_eV": 4.32, "rms_fermi_velocity_1e5_m_per_s": 4.98, "resistivity_times_mean_free_path_1e-16_ohm_m2": 13.6, "lowest_plasma_frequency_eV": 3.74, "highest_plasma_frequency_eV": 4.58, "resistivity_times_mean_free_path_along_best_axis_1e-16_ohm_m2": 11.8, "resistivity_times_mean_free_path_along_worst_axis_1e-16_ohm_m2": 19.7}, "ground_state": {"method": "r²SCAN", "program": "dft", "energy_above_hull_meV_per_atom": 71, "magnetic_order": "none"}, "notes_on_the_results": {"notes": ["The plasma frequency is 4.58 eV in the ab plane and 3.74 along c, with a root mean square of 4.32. On their own k-mesh, these sums have 0.92 states per eV and atom at the Fermi level.", "The resistivity times λ is 11.8 × 10⁻¹⁶ Ω m² in the ab plane and 19.7 along c, with a harmonic mean of 13.6."]}, "run_times": {"this_property": ["r²SCAN single point with band energies, 2 runs (7 atoms, 256 k-points): 16 s (bands at 45 k-points) and 23 s (bands at 108 k-points) on 4 vCPUs (AMD EPYC).", "r²SCAN single point with band energies, 5 runs (7 atoms, 256 k-points): from 11 s (bands at 245 k-points) to 18 s (bands at 641 k-points) on 16 vCPUs (AMD EPYC), summing to 82 s.", "BoltzTraP2, band interpolation and Boltzmann transport, 4 runs (7 atoms): from 4 s (8 bands, 45 irreducible k-points) to 11 s (9 bands, 641 irreducible k-points) on 4 vCPUs (AMD EPYC), summing to 27 s.", "Together these used 26 vCPU-minutes."]}}